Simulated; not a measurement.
{"formula": "MoRu5Ga4", "space_group": "P4/mmm", "property": "Bader charges", "method": {"name": "r²SCAN, with Bader's analysis of the density", "program": "our DFT code", "known_error": "In our tests on over 100 crystals, our DFT code's and VASP's mean charges of an element differed by 0.01 e in the median, and by about 0.3 e at most, in perchlorates, where our DFT code's match a calculation with all the electrons."}, "notes": ["A Bader charge is not an oxidation state: in a salt it's usually smaller, and in an alloy it also counts how the atoms share the space.", "Our own script averages the atoms' charges, and gives any maximum of the density on a bond between two like atoms of a non-metal or metalloid to those atoms.", "Electrons between the atoms, as in an electride, count as an atom's unless the density has a maximum there."], "structure": {"cell": {"a": 3.006, "c": 15.177}, "sites": [["Mo", "1a", 0, 0, 0], ["Ru", "1d", 0.5, 0.5, 0.5], ["Ru", "2h", 0.5, 0.5, 0.1046], ["Ru", "2h", 0.5, 0.5, 0.3012], ["Ga", "2g", 0, 0, 0.2071], ["Ga", "2g", 0, 0, 0.4017]], "relaxed_in": "r²SCAN", "starting_structure": "a calculated one from the Alexandria database"}, "values": {"mean_charges_e": {"Mo": 0.77, "Ru": -0.59, "Ga": 0.55}, "mean_basin_volumes_Å3": {"Mo": 13.1, "Ru": 16.1, "Ga": 10.9}}, "ground_state": {"method": "r²SCAN", "program": "our DFT code", "energy_above_hull_meV_per_atom": 63, "magnetic_order": "none"}, "run_times": {"this_property": ["Our DFT code, r²SCAN single point with Bader charges (10 atoms, 676 k-points): 23 s on 4 vCPUs (AMD EPYC)."]}}